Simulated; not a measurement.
{"formula": "BaCa3Al8", "space_group": "P3m1", "property": "Bader charges", "method": {"name": "r²SCAN, with Bader's analysis of the density", "program": "our DFT code", "known_error": "In our tests on over 100 crystals, our DFT code's and VASP's mean charges of an element differed by 0.01 e in the median, and by about 0.3 e at most, in perchlorates, where our DFT code's match a calculation with all the electrons."}, "notes": ["Sites are numbered by element in the order of the structure's list, and are given only where an element's atoms differ by 0.05 e or more.", "A Bader charge is not an oxidation state: in a salt it's usually smaller, and in an alloy it also counts how the atoms share the space.", "Our own script averages the atoms' charges, and gives any maximum of the density on a bond between two like atoms of a non-metal or metalloid to those atoms.", "Electrons between the atoms, as in an electride, count as an atom's unless the density has a maximum there."], "caution": "The crystal's structure or ground state is in some doubt; see the notes after the results.", "structure": {"cell": {"a": 5.747, "c": 9.429}, "sites": [["Ba", "1a", 0, 0, 0], ["Ca", "1a", 0, 0, 0.368], ["Ca", "1b", "1/3", "2/3", 0.5017], ["Ca", "1b", "1/3", "2/3", 0.8648], ["Al", "1c", "2/3", "1/3", 0.4398], ["Al", "1c", "2/3", "1/3", 0.9345], ["Al", "3d", 0.4973, 0.5027, 0.1943], ["Al", "3d", 0.8347, 0.1653, 0.677]], "relaxed_in": "r²SCAN", "starting_structure": "a calculated one from the Alexandria database"}, "values": {"mean_charges_e": {"Ba": 0.89, "Ca": 1.29, "Al": -0.59}, "charges_of_unlike_sites_e": {"Al1": -0.52, "Al2": -0.54, "Al3": -0.59, "Al4": -0.64}, "mean_basin_volumes_Å3": {"Ba": 25.8, "Ca": 14.9, "Al": 24.9}}, "ground_state": {"method": "r²SCAN", "program": "our DFT code", "energy_above_hull_meV_per_atom": 59, "magnetic_order": "none"}, "notes_on_the_results": {"notes": ["The remaining notes are on the crystal's structure and ground state.", "Another structure of this formula, one from Alexandria in space group R3m, lies 14 meV per atom below the crystal."]}, "run_times": {"this_property": ["Our DFT code, r²SCAN single point with Bader charges (12 atoms, 450 k-points): 7 s on 16 vCPUs (AMD EPYC)."]}}